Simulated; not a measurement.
{"formula": "WPt9In2", "space_group": "P4/mmm", "property": "magnetic ground state among collinear orders", "method": {"name": "r²SCAN", "program": "dft", "known_error": "On metals with no moment on V to Ni or in an f shell in our tests, it told rightly whether a magnet has a net moment or is an antiferromagnet in 4 of 7, gave moments to 7 of 18 that have no magnetic order, and made weak magnets' moments several times too large. Its competing phases and elements may have used any of our builds. Put on one zero, their energies agreed within 0.13 meV per atom in nine of ten, but about one magnetic run in fifty ended in another state."}, "notes": ["The moments are spins alone, and a site's is that within a sphere whose radius is about 0.4 of its atom's shortest bond.", "The values with spin–orbit coupling rest on a further run, with no atom moved and the spins started along c. All the others leave it out."], "caution": "Some of these results are doubtful; see the notes after them.", "values": {"magnetic_order": "antiferromagnetic", "kind_of_order_is_decided_in_this_method": false, "net_moment_μB_per_formula_unit": 0.0, "site_moments_μB": {"W": [0.2, -0.2]}, "with_spin_orbit": {"sizes_of_spin_moments_μB": {"W": 0.25}}, "without_it_on_the_same_k_points": {"sizes_of_spin_moments_μB": {"W": 0.33}}, "list_of_orders": [{"order": "the ground state's order (spins opposed in all of the W–W pairs at 12.00 Å)", "energy_meV_per_magnetic_atom": -1.4}, {"order": "parallel spins", "energy_meV_per_magnetic_atom": 0}, {"order": "no moments", "energy_meV_per_magnetic_atom": 2.9}]}, "structure": {"cell": {"a": 3.988, "c": 11.996}, "sites": [["W", "1a", 0, 0, 0], ["Pt", "1c", 0.5, 0.5, 0], ["Pt", "2e", 0, 0.5, 0.5], ["Pt", "2h", 0.5, 0.5, 0.3283], ["Pt", "4i", 0, 0.5, 0.156], ["In", "2g", 0, 0, 0.3351]], "relaxed_in": "r²SCAN", "starting_structure": "a calculated one from the Alexandria database"}, "ground_state": {"method": "r²SCAN", "program": "dft", "energy_above_hull_meV_per_atom": 0}, "notes_on_the_results": {"notes": ["By their coarse meshes of k-points, the list's energies can be several meV off.", "The magnetic order is undecided, since the lowest states are too close to rank with confidence. The values are for one of them. Spins are parallel out to 11.96 Å, and opposed in all of the W–W pairs at 12.00 Å and in none at 12.61 Å. The spins form alternating (001) layers, 12.0 Å apart. DFT often gives a metal weak moments that the real one lacks, so this one's may not be real.", "This is the lowest state found from seven collinear starts. The list's distances and energies, per W, are from rougher runs with fewer k-points, on the structure relaxed from parallel spins. With the full k-points, and relaxed only where that promised a gain, this state lies 0.5 meV per W below parallel spins. Relaxing this order promised next to no gain, so its structure is the one to which the parallel start relaxed."]}}